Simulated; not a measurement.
{"formula": "MgPt2AuO6", "space_group": "Cmmm", "property": "Bader charges", "method": {"name": "r²SCAN, with Bader's analysis of the density", "program": "our DFT code", "known_error": "In our tests on over 100 crystals, our DFT code's and VASP's mean charges of an element differed by 0.01 e in the median, and by about 0.3 e at most, in perchlorates, where our DFT code's match a calculation with all the electrons."}, "notes": ["Sites are numbered by element in the order of the structure's list, and are given only where an element's atoms differ by 0.05 e or more.", "A Bader charge is not an oxidation state: in a salt it's usually smaller, and in an alloy it also counts how the atoms share the space.", "Our own script averages the atoms' charges, and gives any maximum of the density on a bond between two like atoms of a non-metal or metalloid to those atoms.", "Electrons between the atoms, as in an electride, count as an atom's unless the density has a maximum there.", "The values leave out spin–orbit coupling."], "structure": {"cell": {"a": 7.044, "b": 9.957, "c": 3.315}, "sites": [["Mg", "2a", 0, 0, 0], ["Pt", "4f", 0.25, 0.25, 0.5], ["Au", "2b", 0.5, 0, 0], ["O", "4j", 0, 0.1463, 0.5], ["O", "8p", 0.213, 0.3693, 0]], "relaxed_in": "r²SCAN", "starting_structure": "a calculated one, made by putting other elements into a structure from the Materials Project or the Crystallography Open Database and relaxing it with the learned potential PET-OMat"}, "values": {"mean_charges_e": {"Mg": 1.77, "Pt": 1.48, "Au": 1.11, "O": -0.97}, "charges_of_unlike_sites_e": {"O1": -1.1, "O2": -0.91}, "mean_basin_volumes_Å3": {"Mg": 5.3, "Pt": 13.8, "Au": 17.1, "O": 11.0}}, "ground_state": {"method": "r²SCAN", "program": "our DFT code", "energy_above_hull_meV_per_atom": 63, "magnetic_order": "none"}, "run_times": {"this_property": ["Our DFT code, r²SCAN single point with Bader charges (10 atoms, 768 k-points): 28 s on 4 vCPUs (AMD EPYC)."]}}